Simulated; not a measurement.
{"formula": "Ta3S2", "space_group": "Aem2", "property": "Seebeck coefficient against doping and temperature", "of": {"carriers": "electrons"}, "method": {"name": "Boltzmann equation at a constant relaxation time, on r²SCAN's bands with spin–orbit coupling", "program": "The DFT code and BoltzTraP2 26.3.1", "known_error": "In our tests on six undoped semimetals at 300 K, it had the wrong sign in four, and missed the measured coefficients by 9 to 177 μV/K. In later tests with the DFT code on ScAs and WSi₂, whose bands overlap by over 1 eV, it had the right signs, and missed their small coefficients by up to 7 μV/K. Our only test on a doped crystal whose bands overlap by over 0.1 eV in r²SCAN was Cu₃SbSe₄, which is really a semiconductor, and there it missed measured coefficients by up to 340 μV/K. Our checks add no k-points between the lines that a note describes, so a value can occasionally be off by several times what they show, above all where many bands cross near an edge, as in a supercell."}, "notes": ["Each mass is that of one parabolic band with as many electrons and the same conductivity or Seebeck coefficient. Those are of the electrons alone, and count the undoped crystal's own among them.", "The values without an axis are for grains of all orientations side by side.", "While one sign of carrier conducts, the coefficient depends on how the relaxation time changes with energy, and not on its length. The second set of values has scattering in proportion to the density of states, which in doped crystals missed measurements by more, nearly always falling short, and sometimes had the wrong sign. Among undoped semimetals it had the measured sign in CoSi, NbP, NbAs, TaAs and ScAs, but on r²SCAN's bands not in Fe₂VAl.", "Doping only moves the Fermi level in the static crystal's bands, which is crude at 10²¹ per cm³. Phonon drag and polarons are left out, and whether the crystal can be so doped or so heated isn't calculated."], "caution": "Some of these results are doubtful; see the notes after them.", "values": {"net_doping_per_cm3": [1e+18, 1e+19, 1e+20, 1e+21], "seebeck_coefficient_microvolt_per_K": {"300 K": [5, 0, -40, -19], "600 K": [8, 5, -20, -42], "900 K": [14, 12, -3, -56]}, "seebeck_coefficient_with_scattering_by_density_of_states_microvolt_per_K": {"300 K": [-22, -24, -40, 26], "600 K": [-22, -24, -34, 17], "900 K": [-12, -13, -17, 6]}, "seebeck_coefficient_by_axis_microvolt_per_K": {"a": {"300 K": [-26, -28, -46, -3], "600 K": [-28, -29, -42, -12], "900 K": [-23, -23, -30, -24]}, "b": {"300 K": [42, 39, 4, -50], "600 K": [48, 46, 27, -100], "900 K": [41, 40, 22, -117]}, "c": {"300 K": [33, 26, -41, -27], "600 K": [32, 29, -7, -57], "900 K": [36, 34, 13, -69]}}, "conductivity_over_relaxation_time_1e18_per_ohm_m_s": {"300 K": [5.8, 5.8, 6.4, 20], "600 K": [9.0, 9.0, 9.2, 19], "900 K": [12, 12, 12, 18]}, "conductivity_over_relaxation_time_by_axis_1e18_per_ohm_m_s": {"a": {"300 K": [8.6, 8.7, 10, 24], "600 K": [12, 12, 13, 22], "900 K": [14, 14, 14, 20]}, "b": {"300 K": [1.8, 1.7, 1.6, 3.1], "600 K": [2.3, 2.3, 2.2, 3.7], "900 K": [3.0, 3.0, 2.9, 4.3]}, "c": {"300 K": [7.0, 7.0, 7.4, 33], "600 K": [13, 13, 13, 31], "900 K": [19, 19, 19, 30]}}, "undoped_seebeck_coefficient_microvolt_per_K": {"300 K": 5, "600 K": 8, "900 K": 14}, "undoped_seebeck_coefficient_with_scattering_by_density_of_states_microvolt_per_K": {"300 K": -22, "600 K": -22, "900 K": -12}, "undoped_seebeck_coefficient_by_axis_microvolt_per_K": {"a": {"300 K": -25, "600 K": -27, "900 K": -23}, "b": {"300 K": 42, "600 K": 48, "900 K": 41}, "c": {"300 K": 34, "600 K": 33, "900 K": 36}}, "undoped_conductivity_over_relaxation_time_1e18_per_ohm_m_s": {"300 K": 5.8, "600 K": 9.0, "900 K": 12}, "undoped_conductivity_over_relaxation_time_by_axis_1e18_per_ohm_m_s": {"a": {"300 K": 8.6, "600 K": 12, "900 K": 14}, "b": {"300 K": 1.8, "600 K": 2.3, "900 K": 3.0}, "c": {"300 K": 7.0, "600 K": 13, "900 K": 19}}, "undoped_carriers_of_each_sign_per_cm3": {"300 K": 6.4e+19, "600 K": 1.4e+20, "900 K": 2.4e+20}, "fermi_level_above_the_conduction_band_bottom_eV": {"300 K": [0.04, 0.04, 0.07, 0.29], "600 K": [0.05, 0.05, 0.07, 0.27], "900 K": [0.05, 0.06, 0.08, 0.24]}, "conductivity_mass_in_electron_masses": {"300 K": [0.6, 0.6, 0.69, 1.4], "600 K": [0.83, 0.83, 0.87, 1.5], "900 K": [1.1, 1.1, 1.1, 1.7]}, "seebeck_mass_in_electron_masses": {"300 K": [0.9, 0.91, 0.95, 0.62], "600 K": [0.91, 0.91, 0.9, 0.76], "900 K": [0.9, 0.9, 0.89, 0.86]}, "highest_power_factor_over_relaxation_time_1e10_W_per_m_K2_s": {"300 K": 3.0, "600 K": 4.2, "900 K": 5.7}, "doping_at_that_power_factor_per_cm3": {"300 K": 3e+20, "600 K": 5e+20, "900 K": 1e+21}, "seebeck_coefficient_at_that_power_factor_microvolt_per_K": {"300 K": -56, "600 K": -55, "900 K": -56}, "overlap_of_these_bands_eV": 0.1}, "structure": {"cell": {"a": 7.497, "b": 17.327, "c": 5.645}, "sites": [["Ta", "4c", 0.0055, 0.25, 0], ["Ta", "4c", 0.3423, 0.25, 0.2669], ["Ta", "8d", 0.1045, 0.1082, 0.2517], ["Ta", "8d", 0.2802, 0.1669, 0.7445], ["S", "8d", 0.1717, 0.0412, 0.8773], ["S", "8d", 0.4155, 0.1172, 0.3749]], "relaxed_in": "r²SCAN", "starting_structure": "a measured one from the Crystallography Open Database"}, "ground_state": {"method": "r²SCAN", "program": "dft", "energy_above_hull_meV_per_atom": 0, "magnetic_order": "none"}, "notes_on_the_results": {"notes": ["The undoped crystal's own electrons and holes change the coefficient by 10 μV/K or more up to 10²⁰ per cm³ at 300 K, up to 10²⁰ at 600 K and up to 10²¹ at 900 K, and the second set's often at heavier doping and lower temperature too. Those values, of which some even have their sign reversed, hang on the overlap, and on giving electrons and holes the same relaxation time. r²SCAN can close a real gap.", "The bands have an overlap of 0.10 eV, against an overlap of 0.05 eV without spin–orbit coupling. A narrow gap or an overlap can change much with the method, and these results with it.", "Within 0.3 eV of their bottom, the conduction bands have minima at a point near k = (0.02, 0, 0.06) (2 valleys), at the zone-boundary point k = (0, 1, 0) (one valley, with one spin, 0.05 eV higher) and at a point near k = (0.15, 0, 0) (2 valleys, with one spin, 0.29 eV higher). Here k is in the reciprocal axes of the conventional cell. Valleys with a barrier of under 15 meV between them count as one. Where the coupling parts the spins, a valley that is named for a point may lie beside it. Where two bands cross, the interpolation can make the crossing look like a valley.", "The sums count the calculated bands' states within 1.2 eV of the band edges, with BoltzTraP2's limit on the Fermi function's argument (fd._FD_XMAX) set to 60. For the second set, our script finds the mean squared velocity at each energy in bins of 0.005 meV, on up to eight randomly shifted k-meshes.", "BoltzTraP2 interpolated the bands from 596 k-points that symmetry leaves distinct, and misses further points near the edges by about 1 meV. The crystal's lattice planes lie up to 8.7 Å apart, so each k-point near a band edge was put on a line of 16 across the zone, at right angles to those planes. As a check, the sums were repeated with lines of half as many, and with a Fourier series that is smoother from one line to the next, and on a coarser mesh of the interpolated bands, each time with other random shifts. That changes the given tables of Seebeck coefficients and conductivities by 4% or less, with a coefficient's size taken as at least 86 μV/K and at most 500.", "If the real crystal has a gap, even HSE06 may leave it too narrow or closed, since the structure was relaxed without one, which can move the bonds that set it.", "The undoped values hang on the overlap, and the coefficient above all on the assumption that electrons and holes have the same relaxation time. At 300, 600 and 900 K the two sets disagree even in its sign, so the bands alone don't settle it.", "The highest power factor is sought among the dopings of 10¹⁷ to 10²¹ per cm³ that give the coefficient the carriers' own sign, and leave the Fermi level within 0.5 eV of the overlap. At 900 K it is still rising at one of those limits. At 300, 600 and 900 K its coefficient is under 100 μV/K in size, so the carriers' own conduction of heat would leave a poor thermoelectric.", "The remaining notes are on the crystal's structure and ground state.", "The ground state's bands, in r²SCAN, touch or overlap only slightly, and that functional can close a real gap."]}, "run_times": {"this_property": ["r²SCAN+SOC single point with band energies, 6 runs (20 atoms, 144 k-points): from 84 s (bands at 28 k-points) to 7.0 min (bands at 159 k-points) on 16 vCPUs, summing to 21 min.", "BoltzTraP2, band interpolation and Boltzmann transport, 4 runs (20 atoms, 30 bands): from 33 s to 76 s (both of those: 596 irreducible k-points) on 4 vCPUs (AMD EPYC), summing to 3.4 min.", "BoltzTraP2, band interpolation and search for valleys (20 atoms, 30 bands, 284 irreducible k-points): 11 s on 4 vCPUs (AMD EPYC).", "Together these used 6.0 vCPU-hours."]}}